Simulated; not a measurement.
{"series": "cyclo[C(CH)CCCHCH]*, on the clean faces of conductors", "what_changes": "the face", "about": "These values are gathered from the members' own records, and the series may have further members that aren't given here. A pair of members is compared in the methods that have both. The methods disagree on it if two put it in opposite orders, each by more than any stated margin, and it's otherwise too close to tell if one is within that margin. Signs are counted likewise. A percentage is null where the mean size is within the margin. Agreement between methods doesn't show that they're right.", "quantities": [{"quantity": "the energy of 6 CH4(g) → cyclo[C(CH)CCCHCH]* + 10.5 H2(g), in eV", "methods_and_checks": ["Plane-wave PAW DFT. rev-vdW-DF2 made the structures and vibrations, from starts that learned potentials proposed, and r²SCAN+rVV10, optB88-vdW and RPBE are single points on those structures. optB88-vdW is close kin to rev-vdW-DF2, so their agreement shows little, and RPBE has no dispersion, so it binds large fragments too weakly. A star marks what is adsorbed. Each fragment is alone in its cell on a clean face, where a film that grows is crowded and rough. Energies are electronic, with no zero-point energy unless they say so. Against 9 binding energies of H, O and small molecules on Ru, Rh and Ir, derived from measurements, the mean absolute error was 0.33 eV (29% of the mean size) in rev-vdW-DF2, 0.49 (43%) in r²SCAN+rVV10, 0.33 (29%) in optB88-vdW and 0.29 (25%) in RPBE. In rev-vdW-DF2, all of them were too strong. RPBE's error is mostly that of NH₃ and two alkanes, which it binds too weakly or not at all. In rev-vdW-DF2, 7 differences between them of over 0.2 eV (0.61 on average) were 25% off, and 100% had the right sign. So rev-vdW-DF2 missed our pass mark (0.2 eV and 25%, with differences under 50% off and 85% right in sign). Trends between faces are barely tested. No measured case had a halogen, a precursor or a large ligand, or was on Mo or a compound."], "members": [{"member": "D0₂₃-ZrAl₃(110)", "rev-vdW-DF2": 7.01, "r²SCAN+rVV10": 8.03, "optB88-vdW": 6.95, "RPBE": 8.79}, {"member": "IrSi(011)", "rev-vdW-DF2": 7.31, "r²SCAN+rVV10": 8.1, "optB88-vdW": 7.36, "RPBE": 9.03}, {"member": "NiSi₂(111)", "rev-vdW-DF2": 8.15, "r²SCAN+rVV10": 9.06, "optB88-vdW": 8.16, "RPBE": 9.96}, {"member": "Ni₂Al₃(10-11)", "rev-vdW-DF2": 6.65, "r²SCAN+rVV10": 7.61, "optB88-vdW": 6.49, "RPBE": 8.22}, {"member": "PtSi(011)", "rev-vdW-DF2": 7.81, "r²SCAN+rVV10": 8.66, "optB88-vdW": 7.77, "RPBE": 9.48}], "agreement": {"margin": 0.05, "all methods but RPBE": {"on_each_member's_sign": {"agree": 5, "disagree": 0}, "on_each_pair's_order": {"agree": 10, "disagree": 0}}, "all methods": {"on_each_member's_sign": {"agree": 5, "disagree": 0}, "on_each_pair's_order": {"agree": 10, "disagree": 0}}, "r²SCAN+rVV10 against rev-vdW-DF2": {"on_each_member's_sign": {"agree": 5, "disagree": 0}, "on_each_pair's_order": {"agree": 10, "disagree": 0}, "mean_difference": 0.906, "mean_absolute_difference_as_percent_of_the_mean_size": 12.3, "mean_absolute_difference_in_changes_between_members_as_percent_of_their_mean_size": 15.0}, "optB88-vdW against rev-vdW-DF2": {"on_each_member's_sign": {"agree": 5, "disagree": 0}, "on_each_pair's_order": {"agree": 10, "disagree": 0}, "mean_difference": -0.04, "mean_absolute_difference_as_percent_of_the_mean_size": 0.9, "mean_absolute_difference_in_changes_between_members_as_percent_of_their_mean_size": 12.9}, "RPBE against rev-vdW-DF2": {"on_each_member's_sign": {"agree": 5, "disagree": 0}, "on_each_pair's_order": {"agree": 10, "disagree": 0}, "mean_difference": 1.71, "mean_absolute_difference_as_percent_of_the_mean_size": 23.2, "mean_absolute_difference_in_changes_between_members_as_percent_of_their_mean_size": 15.5}}}]}